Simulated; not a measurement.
{"formula": "NiRhF4", "space_group": "P-1", "property": "magnetic ordering temperature, exchange couplings and magnons", "method": {"name": "r²SCAN+U (U = 2.4 eV on Ni) fit to collinear orders' energies, with a classical Monte Carlo", "program": "The DFT code and UppASD 6.0.2", "known_error": "On oxides and fluorides with a U it was mostly too low, and came within a quarter of the measured ordering temperature for 7 of 9 in our first test but only 1 of 11 in a second, where it gave 0.1 to 2 times the measured one, and it was far too high for a ferromagnetic iodide."}, "notes": ["These values belong to the calculated collinear order, which may well not be the real one, and another order would have others.", "The couplings are from the energies of collinear orders, with the relaxed crystal held. 24 runs were made, in cells of up to 48 atoms. The k-meshes have 18 to 36 points.", "The model leaves out anisotropy, which can hold a collinear order against a small gain.", "The Curie–Weiss temperature is much rougher than an ordering temperature, and can have the wrong sign where couplings compete.", "A coupling's neighbours are the number of such pairs that an atom of its first site has, on average.", "With the same couplings, quantum spins S would have mean-field and Curie–Weiss temperatures (S + 1)/S times as large as these classical ones.", "With a U the couplings and magnons may still be too strong. Classical spins order too low, which can hide that in the temperature.", "The remaining notes are on the crystal's structure and ground state.", "In our tests on five chlorides and bromides, the gap in r²SCAN with a U was up to 1.5 eV too narrow. We have tested no fluoride, whose gap may be several eV too narrow.", "r²SCAN+U can choose the wrong magnetic order, or give one to a crystal that really has none."], "caution": "Some of these results are doubtful; see the notes after them.", "structure": {"cell": {"a": 4.379, "b": 5.163, "c": 6.696, "alpha": 75.42, "beta": 72.5, "gamma": 89.64}, "sites": [["Ni", "2i", 0.051, 0.3004, 0.3698], ["Rh", "2i", 0.3593, 0.1191, 0.865], ["F", "2i", 0.03, 0.8035, 0.8945], ["F", "2i", 0.1827, 0.376, 0.6098], ["F", "2i", 0.2941, 0.9647, 0.3862], ["F", "2i", 0.401, 0.5475, 0.1709]], "relaxed_in": "r²SCAN+U (U = 2.4 eV on Ni)", "starting_structure": "a calculated one from the Alexandria database"}, "values": {"neel_temperature_K": null, "mean_field_temperature_K": null, "curie_weiss_temperature_K": -10, "model_keeps_the_order": false, "magnon_bandwidth_meV": null, "mean_spins_with_what_they_induce_μB": {"Ni": 2.0}, "chief_couplings": [{"pair": "Ni–Ni", "distance_Å": 3.11, "neighbours": 1, "spins": "opposed", "J_meV": -1.88}, {"pair": "Ni–Ni", "distance_Å": 4.38, "neighbours": 2, "spins": "opposed", "J_meV": -0.16}, {"pair": "Ni–Ni", "distance_Å": 5.02, "neighbours": 1, "spins": "opposed", "J_meV": 0.33}, {"pair": "Ni–Ni", "distance_Å": 5.16, "neighbours": 2, "spins": "opposed", "J_meV": 0.48}, {"pair": "Ni–Ni", "distance_Å": 5.21, "neighbours": 1, "spins": "opposed", "J_meV": -0.28}, {"pair": "Ni–Ni", "distance_Å": 5.24, "neighbours": 1, "spins": "parallel", "J_meV": 0.76}, {"pair": "Ni–Ni", "distance_Å": 5.32, "neighbours": 1, "spins": "parallel", "J_meV": 0.31}, {"pair": "Ni–Ni", "distance_Å": 5.36, "neighbours": 1, "spins": "opposed", "J_meV": 0.3}, {"pair": "Ni–Ni", "distance_Å": 6.74, "neighbours": 1, "spins": "opposed", "J_meV": -1.25}, {"pair": "Ni–Ni", "distance_Å": 6.79, "neighbours": 2, "spins": "parallel", "J_meV": -0.78}]}, "ground_state": {"method": "r²SCAN+U", "program": "dft", "energy_above_hull_meV_per_atom": 149, "magnetic_order": "antiferromagnetic", "kind_of_order_is_decided_in_this_method": false}, "notes_on_the_results": {"notes": ["They are fitted to E = −Σ J e·e over pairs of unit vectors, so a positive J favours parallel spins. There are 16 couplings, out to 6.8 Å, which take in those of longer bonds. Of the couplings, 6 are too small to tell from none, and taken as none. The fit misses the energies by 0.12 meV per spin, where those energies span 5.9 meV per spin. So large a misfit could hide weak couplings that matter, so the results are rough. One of the orders lies 2.1 meV per spin below the calculated order.", "All of one atom's couplings add up to: Ni +1.67 meV. In such a sum each counts as positive where it favours this order. In the model, parallel spins lie 2.2 meV per spin above this order, with the structure held.", "Cooled in UppASD, the model ends in another collinear order, 2.1 meV per spin below this order. That gain is 71.5% of the cooled state's energy. In that state the Ni–Ni pairs at 5.16 Å that are opposed in this order have a mean cosine of +1.00, and the Ni–Ni pairs at 6.79 Å that are parallel in this order have a mean cosine of −1.00.", "In a classical Monte Carlo (UppASD) the cooled state orders at 14 K, against 23 K in mean field. Since that state isn't the collinear order that was calculated, neither of its temperatures is given as a value.", "The remaining notes are on the crystal's structure and ground state.", "The crystal's relaxation began in space group C2/c with 12 atoms in the primitive cell, and didn't keep that symmetry.", "Against the structure on which the magnetic orders were first compared, the lowest one's relaxation strains the crystal by up to 8.1% and shifts atoms by up to 0.37 Å."]}, "run_times": {"this_property": ["r²SCAN+U single point, 24 runs (spin-polarised): from 13 s (24 atoms, 36 k-points) to 34 s (48 atoms, 18 k-points) on 16 vCPUs (AMD EPYC), summing to 9.2 min.", "UppASD, classical Heisenberg Monte Carlo temperature scan with the model's ground state (4 spins and 26 couplings per cell, supercells of some thousands of spins): 31 s on 16 vCPUs (AMD EPYC).", "Together these used 2.6 vCPU-hours."]}}